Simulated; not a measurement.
{"material": "amorphous Si₅₅B₂₄P₂₁ oxide", "nominal_atomic_percent": {"B": 8.04, "O": 66.5, "P": 7.04, "Si": 18.43}, "how_its_cells_were_made": "The learned potential PET-MAD-S 1.6 cooled 6 melts of about 100 atoms (starting temperature 4200 to 4500 K) at 120 K/ps, with its pressure corrected to DFT's, to 45% of their starting temperature, and then to 300 K in a few ps. VASP, in r²SCAN+rVV10 without spin, then relaxed each glass's atoms and volume at 0 K. Springs kept the hot anions from pairing. So fast a quench leaves more disorder than a real glass has, and the composition may really crystallise or unmix.", "caution": "Some of these results are doubtful; see the notes after them.", "cells": 6, "density": {"method": "The volume that VASP's r²SCAN+rVV10 gave after the learned potential's quench.", "known_error": "It was 4% from the measured density (root mean square) in 45 oxide glasses and dense films.", "caution": "Some of these results are doubtful; see the notes after them.", "g_per_cm3": 2.21, "notes_on_the_results": {"caution": ["In cell 4, 12% of the volume lies over 2.2 Å from any atom, where another cell of this glass has 2%. Such holes can put the density, the conductivity and the dielectric constants far under a dense film's."]}}, "thermal_conductivity": {"method": "Calculated by the harmonic theory of Allen and Feldman, in r²SCAN+rVV10 without spin, by our plane-wave PAW DFT code. That relaxed each cell's atoms again at its volume, to 0.003 eV/Å, and found its force constants by perturbation theory, at 500 eV and Γ. They were interpolated to 4×4×4 wavevectors, with the long-ranged forces of the Born charges. A mode's diffusivity sums its couplings to the others by the heat flux, and we gave that sum's delta function a Gaussian's standard deviation of 1.5 to 1.7 meV, which is four spacings of the lower half of the modes. The modes have Bose–Einstein statistics, and the structure is frozen at every temperature. Anharmonicity, the long free paths of sound waves, any electrons' heat and a film's interfaces are left out.", "known_error": "It usually reads low, and it failed its check on films. For about 55 bulk oxide glasses at room temperature, it gave a median 0.8 of the measured value, and 0.65 to 1.1 for eight in ten. About a quarter of those were measured as diffusivities, which we multiplied by our own heat capacities. For 19 oxide and nitride films the median was 0.8 too, but that range was 0.5 to 1.6, and it predicted the changes between one laboratory's films no better than assuming none. In–Zn and In–Ga–Zn oxides read 0.45 to 0.75, and no oxide of Hf or Zr could be checked. Other temperatures are nearly unchecked, and the cold values can be much lower still, as Si₃N₄'s was at 100 K.", "numerical_tests": "In tests on three to fourteen oxide cells each, other k-points, a higher cutoff or HSE06 moved the value at 300 K by under 2%. Twice the atoms moved Al₂O₃'s by 2%, and SiO₂'s by −1 ± 8%. VASP's force constants, with our own sum, agreed within 3% in two cells.", "cautions": ["Some of these results are doubtful; see the notes after them."], "at_300_k_w_per_m_k": 0.755, "its_standard_error_over_the_cells": 0.03, "by_cell_at_300_k_w_per_m_k": {"1": 0.809, "2": 0.8, "3": 0.798, "4": 0.667, "5": 0.689, "6": 0.767}, "thermal_diffusivity_at_300_k_mm2_per_s": 0.452, "by_temperature_w_per_m_k": {"100 K": 0.381, "150 K": 0.521, "200 K": 0.623, "250 K": 0.698, "300 K": 0.755, "400 K": 0.836, "500 K": 0.889, "600 K": 0.925}, "notes_on_the_results": {"cautions": ["In cell 4, some interpolated modes away from Γ are imaginary, and are left out."]}}, "minimum_thermal_conductivity": {"method": "Cahill and Pohl's formula, for comparison, with the speeds of sound from Voigt's averages of VASP's r²SCAN+rVV10 elastic constants. For those a learned potential proposed how the ions follow a strain.", "known_error": "For about 75 oxides and nitrides, the value at 300 K was a median 1.0 times the measured one, and 0.7 to 1.6 for eight in ten. Such cells' Young's moduli average about a fifth under the measured ones, so the speeds are probably a tenth low.", "longitudinal_and_transverse_speeds_km_per_s": [5.14, 3.12], "at_300_k_w_per_m_k": 0.98, "at_high_temperature_w_per_m_k": 1.1}, "thermodynamics": {"method": "Our harmonic sums over the same r²SCAN+rVV10 modes of our DFT code, at constant volume.", "known_error": "They weren't checked against measurements. They leave out anharmonicity, expansion, the glass transition and the configurational entropy.", "heat_capacity_j_per_g_k": {"100 K": 0.28, "150 K": 0.427, "200 K": 0.554, "250 K": 0.662, "300 K": 0.755, "400 K": 0.901, "500 K": 1.0, "600 K": 1.08}, "vibrational_entropy_at_300_k_j_per_k_and_mole_of_atoms": 14.2, "zero_point_energy_mev_per_atom": 111.0}, "vibrations": {"method": "Our sums over the same harmonic r²SCAN+rVV10 modes and Allen–Feldman diffusivities of our DFT code, with the cells pooled. A participation ratio is 1 where all atoms share a mode's energy equally.", "known_error": "They weren't checked against measurements. In four cells of various glasses, VASP's wavenumbers agreed within about 5 cm⁻¹ (root mean square). So small a cell describes the lowest band poorly, and overstates a localised mode's participation ratio.", "columns": ["per cent of the modes", "their mean diffusivity in mm²/s", "per cent of the conductivity at 300 K", "their mean participation ratio at Γ", "per cent of the infrared intensity at Γ, by the Born charges of every cell"], "by_wavenumber_per_cm": {"0 to 100": [7.4, 0.755, 21.5, 0.45, 0.1], "100 to 200": [10.9, 0.616, 24.9, 0.44, 0.2], "200 to 300": [10.2, 0.533, 18.7, 0.44, 0.6], "300 to 400": [11.2, 0.414, 14.3, 0.45, 2.5], "400 to 500": [11.1, 0.298, 8.9, 0.44, 8.4], "500 to 600": [6.5, 0.241, 3.5, 0.38, 3.4], "600 to 700": [6.3, 0.264, 3.0, 0.27, 3.4], "700 to 800": [5.8, 0.282, 2.4, 0.31, 3.7], "800 to 900": [4.7, 0.13, 0.7, 0.19, 4.4], "900 to 1000": [4.4, 0.082, 0.3, 0.13, 9.9], "1000 to 1100": [6.0, 0.166, 0.6, 0.17, 25.8], "1100 to 1200": [6.5, 0.237, 0.7, 0.19, 16.1], "1200 to 1300": [3.1, 0.143, 0.2, 0.12, 5.0], "1300 to 1400": [3.6, 0.158, 0.1, 0.09, 9.5], "1400 to 1500": [1.9, 0.209, 0.1, 0.07, 6.2], "1500 to 1600": [0.3, 0.09, 0.0, 0.04, 0.9], "2000 to 2100": [0.1, 0.004, 0.0, 0.02, 0.2]}}, "dielectric_response": {"method": "Perturbation theory in r²SCAN+rVV10 by our DFT code, on a shifted 2×2×2 mesh, with the ions' part from the harmonic modes at Γ. One soft mode can dominate that part in a cell, so these are medians over every cell.", "known_error": "These weren't themselves checked against measurements. In 356 oxide cells both constants were a median 2% above those of a method in VASP, whose static constant erred by about 25% against measured oxides. That one was 1.6 to 1.8 times too high for five of nine films with much La or Zr, and only 0.4 to 0.6 of the four highest measured constants, those of Nb₂O₅, SrTa₂O₆, LaLuO₃ and a bismuth borate.", "electronic_dielectric_constant": 2.18, "static_dielectric_constant": 3.92, "mean_born_charges_e": {"B": 2.28, "O": -1.55, "P": 3.37, "Si": 3.31}}, "notes_on_the_results": {"caution": ["In these cells, as last relaxed in r²SCAN+rVV10 by our DFT code, boron has only two neighbours within 2 Å at 1 of 48 sites. The learned potential's fast quench often leaves such atoms, which a real glass needn't have. In r²SCAN+rVV10, cells with them typically have a harmonic mode at 1,800 to 2,100 cm⁻¹, which cells without them lack."]}, "run_times": ["r²SCAN+rVV10 relaxation, perturbation theory with a field and Allen–Feldman sums in our DFT code, 6 runs (96 to 104 atoms): 395 to 601 s each on 16 vCPUs (AMD EPYC)."]}